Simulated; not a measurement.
{"formula": "CsDyCdSe3", "space_group": "Cmcm", "property": "the gap and the moments in a hybrid functional", "method": {"name": "a hybrid functional, starting from the crystal as relaxed in r²SCAN+rVV10", "program": "dft", "settings": {"hybrid": "PBE0"}, "run_in": "PBE0", "as_run": ["The DFT code calculated the crystal as relaxed in r²SCAN+rVV10, with no atom moved, in PBE0, which has 25% exact exchange at every range, with the rest of exchange and correlation from PBE."], "in_general": "Bands and any moments are made self-consistent in the hybrid from the ground state's magnetic order, with atoms held and without spin–orbit coupling. The less a crystal screens, the more exact exchange it needs. In our tests against 125 nonmagnetic solids' measured gaps, HSE06 was mostly nearer where PBE0 gave under 5 eV, which averaged 0.5 too wide. PBE0 was nearer above. Beyond 6.5 eV both fell short. The DFT code gives the levels and the moments, and our own scripts find the band edges among them.", "caveats": ["The 4f electrons of Dy are held in the core, so these bands lack their levels, some of which may really lie inside a gap.", "Our PAW files hold the 4f electrons of Dy in the core, as those of a trivalent ion, so its 4f moments and levels are left out unless a method treats that shell by name."]}, "notes": ["The DFT code calculated the crystal as relaxed in r²SCAN+rVV10, with no atom moved, in PBE0, which has 25% exact exchange at every range, with the rest of exchange and correlation from PBE.", "The 4f electrons of Dy are held in the core, so these bands lack their levels, some of which may really lie inside a gap."], "structure": {"cell": {"a": 4.239, "b": 15.825, "c": 11.058}, "sites": [["Cs", "4c", 0, 0.257, 0.25], ["Dy", "4a", 0, 0, 0], ["Cd", "4c", 0, 0.543, 0.25], ["Se", "4c", 0, 0.9407, 0.25], ["Se", "8f", 0, 0.3792, 0.5439]], "relaxed_in": "r²SCAN+rVV10", "starting_structure": "a measured one from the Crystallography Open Database"}, "values": {"band_gap_by_PBE0_in_eV": 3.77}, "notes_on_the_results": {"notes": ["Band gap (PBE0): 3.77 eV, direct, at Γ. r²SCAN+rVV10's own gap is 2.63 eV, from Γ to the zone-boundary point k = (0, 1, 0), and its least direct gap is 2.66 eV. Here k is in the reciprocal axes of the conventional cell."]}, "run_times": {"this_calculation": ["PBE0 single point with band energies (12 atoms, 24 k-points, bands at 3 k-points): 4.0 min on 16 vCPUs (Intel Xeon)."]}}